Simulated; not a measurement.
{"formula": "Pa2O5", "space_group": "C2/c", "property": "band gap", "method": {"name": "HSE06, without phonons or spin–orbit coupling, but for the values that name the coupling", "program": "dft", "known_error": "In our three tests on gaps that end in an empty f level, HSE06 without spin–orbit coupling lay 0 to 1.1 eV above the measured optical gap."}, "notes": ["The change that spin–orbit coupling makes to the gap is from HSE06 made self-consistent with it.", "Coordinates of k are in the reciprocal axes of the conventional cell.", "The remaining notes are on the crystal's structure and ground state.", "Few compounds of Pa have been made, so a missing competing phase is likelier than usual."], "caution": "The crystal's structure or ground state is in some doubt; see the notes after the results.", "values": {"band_gap_eV": 4.55, "gap_type": "indirect", "valence_top_at": "Γ", "conduction_bottom_at": "zone-boundary point k = (0.5, 0.5, 0)", "least_direct_gap_eV": 4.82, "least_direct_gap_at": "Γ", "band_gap_with_spin_orbit_eV": 4.15, "least_direct_gap_with_spin_orbit_eV": 4.48}, "structure": {"cell": {"a": 9.297, "b": 6.839, "c": 8.038, "beta": 115.24}, "sites": [["Pa", "4a", 0, 0, 0], ["Pa", "4e", 0, 0.4665, 0.25], ["O", "4e", 0, 0.1184, 0.25], ["O", "8f", 0.0085, 0.3069, 0.9591], ["O", "8f", 0.2392, 0.4735, 0.3643]], "relaxed_in": "r²SCAN", "starting_structure": "a guess, made by putting other elements into another crystal's structure, and relaxing or resizing it with learned potentials"}, "ground_state": {"method": "r²SCAN", "program": "dft", "energy_above_hull_meV_per_atom": 46, "band_gap_eV": 3.14, "band_gap_with_spin_orbit_eV": 2.7, "magnetic_order": "none"}, "notes_on_the_results": {"notes": ["The remaining notes are on the crystal's structure and ground state.", "The crystal lies 46 meV per atom above another structure of this formula, one from our own calculations in space group R-3m."]}, "run_times": {"this_property": ["HSE06 single point with band energies, 2 runs (14 atoms): 26 s (18 k-points, bands at 1 k-point) and 82 s (30 k-points, bands at 6 k-points) on 16 vCPUs (AMD EPYC).", "HSE06+SOC single point with band energies (14 atoms, 18 k-points, bands at 1 k-point): 4.3 min on 16 vCPUs (AMD EPYC).", "Together these used 98 vCPU-minutes."]}}